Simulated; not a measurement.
{"property": "adsorption energy", "adsorbate": "COS", "adsorbate_name": "carbonyl sulfide", "adsorbate_formula": "COS", "surface": "bare CoSi₂(111), ending in a Si–Co–Si trilayer", "series": ["Adsorption of COS on bare silicides and aluminides, changing the compound"], "definition": "The energy of the slab with one adsorbate, less those of the relaxed clean slab and the free adsorbate, so that a negative one means binding. It has no zero-point, thermal or spin–orbit term.", "method": "Plane-wave PAW DFT, with a dipole correction and Gaussian smearing of 0.2 eV, extrapolated to none. r²SCAN+rVV10 relaxed the slabs at a cutoff of 570 eV with a shifted 3×3 mesh. rev-vdW-DF2 and vdW-DF2 each relaxed the lowest structure and its references again, with no search of its own (so a looser form may be lower in it) and with the slab scaled to its own lattice, at 510 eV (570 for vdW-DF2). The free adsorbate is in a box, at Γ with 0.01 eV of smearing. The DFT code's cutoffs are the middle of a smooth edge, and its single points have its search for lower electronic states. The slab's runs have no spin.", "slab": "The slab was cut from the bulk crystal, with 3 Si–Co–Si trilayers. The lowest is held at the bulk's places. Its cell has 54 Si and 27 Co, and one adsorbate on one side, which is 0.91 per nm².", "search": "The learned potential PET-MAD with D3 and another learned potential proposed poses from 208 starts and 24 further moves. DFT took a few steps in 12 trials, and went on to relax 5. The search was for the whole molecule, and didn't look for its reactions, whose products may lie much lower. Starts were put in contact, so a barrier may lie between the gas and a structure here.", "known_errors": "This sort of face wasn't checked against measurements. On others r²SCAN+rVV10 mostly bound small adsorbates too strongly, with mean errors of 23% for atoms, radicals and CO on bare metals, 31% for other molecules there and 41% on bare conducting compounds. Against the RPA on its own structures, on Cu, Ru, Mo and TiN, r²SCAN+rVV10 bound molecules more strongly by 0.42 eV on average (44%, in 38 cases), and atoms and radicals by 0.45 eV (12%, in 17). rev-vdW-DF2 did so by 21% and 13%. In 70 random cases, two searches that were at least as thorough as this one differed by over 0.05 eV in five (by up to 1.2 eV, or about 50%), and in a sixth only one of them found a minimum with the molecule whole. So a lower structure is missed in a few per cent or more. In 25 cases, 1.3 to 2 times the area moved the energy by 0.02 eV on average (1%), and 0.19 at most. On ten metallic faces two more held layers moved CO's and O's energies by 0.06 eV on average (2%), and by 0.13 at most.", "adsorption_energy_eV": {"r²SCAN+rVV10": -1.34, "rev-vdW-DF2": -1.05, "vdW-DF2": -0.05}, "agreement": "The 3 functionals agree on the sign. They span 1.29 eV, or 96% of r²SCAN+rVV10's value.", "lower_product_from_another_start": {"about": "So in r²SCAN+rVV10 the whole adsorbate is at best metastable. The barrier to this wasn't calculated and may be high, and other products may lie lower.", "binding": "It is split into CO (bonded to the surface's Co) and S (bonded to the surface's Co and Si). Within the adsorbate 1 S–C bond opened.", "energy_from_the_same_zero_eV": {"r²SCAN+rVV10": -2.66, "rev-vdW-DF2": -2.33, "vdW-DF2": -1.47}}, "in_r²SCAN+rVV10": {"geometry": {"about": "A bond here is a distance within 0.4 Å of the sum of two covalent radii, or 0.3 Å with H.", "binding": "Its C is bonded to 1 Co of the surface; its O is bonded to 1 Si of the surface; its S is bonded to 1 Si of the surface.", "bonds_to_the_surface": {"adsorbate C (which had bonds to 1 O and 1 S) to surface Co": {"ang": [1.86], "bond_index_ICOBI": [0.59]}, "adsorbate O (which had bonds to 1 C) to surface Si": {"ang": [1.78], "bond_index_ICOBI": [0.52]}, "adsorbate S (which had bonds to 1 C) to surface Si": {"ang": [2.24], "bond_index_ICOBI": [0.72]}}, "height_of_its_lowest_C_over_the_outermost_Si_ang": 1.2, "its_most_changed_bonds_free_and_adsorbed_ang": {"S–C": [[1.557, 1.728]], "C–O": [[1.158, 1.314]]}, "angles_free_and_adsorbed_deg": {"at its bonded C": [[180.0], [119.7]]}, "largest_move_in_the_slab_but_for_H_ang": {"Co": 0.1}, "shortest_distance_to_its_periodic_images_ang": 8.68}, "parts_of_the_energy_eV": {"straining_the_slab": 0.14, "straining_the_adsorbate": 3.3, "joining_the_two_in_those_shapes": -4.78}, "rVV10's_term_within_the_whole_eV": -0.3, "bader_charges_e": {"net_on_the_adsorbate's_atoms": -1.34, "at_its_closest_bonds_before_and_after": {"adsorbate C (which had bonds to 1 O and 1 S)": [0.57, 0.34], "surface Co": [-1.02, -0.82], "adsorbate O (which had bonds to 1 C)": [-1.13, -1.33], "adsorbate S (which had bonds to 1 C)": [0.56, -0.35]}}, "dipole_of_the_free_adsorbate_debye": 0.8, "work_function_clean_and_covered_eV": [5.33, 5.23], "d_band_centre_of_the_clean_site_from_the_fermi_level_eV": {"Co": -1.28}, "vibrations": {"about": "Harmonic and unscaled. The slab is fixed but for atoms bonded to the adsorbate (unless 6.5 or more times as heavy as their partner), so some modes are partly the slab's. The zero-point change is with all of it fixed. The adsorbed list has only modes with over 12% of their kinetic energy on the adsorbate, so it may lack the S–Si stretching against the surface, in which mostly the slab's lighter atom moves. Modes against the surface are rough, and those under 100 cm⁻¹ aren't listed.", "free_per_cm": [2116, 891, 528, 527], "adsorbed_per_cm": [1207, 872, 619, 531, 485, 422, 361, 274, 172, 167, 149, 125], "change_of_zero_point_energy_on_adsorption_eV": 0.01}, "other_relaxed_structures": [{"binding": "Its O is bonded to 1 Si of the surface; its C is bonded to 1 Co and 1 Si of the surface; its S is bonded to 1 Si of the surface.", "closest_bonds": ["adsorbate O (which had bonds to 1 C) to surface Si, 1.71 Å", "adsorbate C (which had bonds to 1 O and 1 S) to surface Co, 2.00 Å"], "energy_from_the_same_zero_eV": -1.23}], "structure": {"about": "In Å, from the slab's nearest atom, with z along the outward normal.", "cell_ang": [[11.259, 0.0, 0.0], [-5.629, 9.75, 0.0], [0.0, 0.0, 25.0]], "adsorbate": ["O 0.16 -0.65 1.65", "C 0.42 -1.86 1.20", "S 1.44 -2.91 2.12"], "nearest_atoms_of_the_slab": ["Si 0.00 0.00 0.00", "Co 0.04 -2.25 -0.57", "Si 1.95 -3.40 0.00", "Si -1.88 -3.35 0.02", "Si 1.90 -1.18 -1.41", "Co 1.90 1.00 -0.70", "Co -1.85 1.00 -0.70", "Si -1.83 -1.18 -1.41", "Si 0.03 -4.41 -1.41", "Co 3.79 -2.26 -0.70", "Co 1.91 -5.52 -0.72"]}}, "as_the_other_functionals_relaxed_it": {"rev-vdW-DF2": {"lattice_longer_by_percent": 0.8, "bond_from_its_C_to_Co_ang": 1.87}, "vdW-DF2": {"lattice_longer_by_percent": 3.1, "bond_from_its_C_to_Co_ang": 1.91}}, "orbital_levels_from_the_vacuum_eV": {"about": "An empty level within 1.2 eV of the vacuum is left out.", "r²SCAN+rVV10": {"free_adsorbate": {"highest_filled": -7.72, "lowest_empty": -1.66}}}, "runs_below": "They are those on the slab with its adsorbate, and any that ran out of memory. The references' had like inputs, and are left out with their warnings. The first steps were stopped after six on purpose, which the DFT code can call a failure.", "run_times": ["relaxations with a learned potential, and not DFT (84 atoms): 23 s on one shared H100.", "search for poses with the learned potential PET-MAD-S 1.6.0 and D3 (84 atoms): 822 s on 16 vCPUs (AMD EPYC).", "r²SCAN+rVV10 first steps from several poses in the DFT code, 4 runs (84 atoms): 763 to 1,901 s each on 8 vCPUs (Intel Xeon).", "r²SCAN+rVV10 relaxation, 4 runs (84 atoms): 178 to 683 s each on 8 vCPUs (AMD EPYC, Intel Xeon).", "r²SCAN+rVV10 forces at displaced structures, for vibrations, in the DFT code (84 atoms): 2,590 s on 8 vCPUs (AMD EPYC).", "r²SCAN+rVV10 single point, 3 runs (84 atoms): 510 to 599 s each on 8 vCPUs (AMD EPYC, Intel Xeon).", "rev-vdW-DF2 relaxation, 2 runs (84 atoms): 183 to 292 s each on 8 vCPUs (AMD EPYC, Intel Xeon).", "rev-vdW-DF2 single point, 2 runs (84 atoms): 73 to 93 s each on 8 vCPUs (AMD EPYC, Intel Xeon).", "vdW-DF2 relaxation, 2 runs (84 atoms): 257 to 259 s each on 8 vCPUs (AMD EPYC).", "vdW-DF2 single point, 2 runs (84 atoms): 96 to 170 s each on 8 vCPUs (AMD EPYC, Intel Xeon)."]}